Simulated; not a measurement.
{"formula": "CaVF7", "space_group": "P2_1/m", "property": "Seebeck coefficient against doping and temperature", "of": {"carriers": "holes"}, "method": {"name": "Boltzmann equation at a constant relaxation time, on r²SCAN's bands with spin–orbit coupling", "program": "The DFT code and BoltzTraP2 26.3.1", "known_error": "In our only tests with gaps over 1 eV in r²SCAN, on three oxides and TiCoSb, whose gaps reach 2.2 eV, it fell short of all 14 measured coefficients, typically by a third."}, "notes": ["BoltzTraP2 interpolated the bands from 57 k-points that symmetry leaves distinct, and misses further points near the edges by about 2 meV.", "Each mass is that of one parabolic band with as many holes and the same conductivity or Seebeck coefficient.", "The values without an axis are for grains of all orientations side by side. In so low a symmetry the axes are the conductivity's principal ones, which are found anew at each doping and temperature.", "While one sign of carrier conducts, the coefficient depends on how the relaxation time changes with energy, and not on its length. The second set of values has scattering in proportion to the density of states, which in doped crystals missed measurements by more, nearly always falling short, and sometimes had the wrong sign.", "Doping only moves the Fermi level in the static crystal's bands, which is crude at 10²¹ per cm³. Phonon drag and polarons are left out, and whether the crystal can be so doped or so heated isn't calculated.", "The remaining notes are on the crystal's structure and ground state.", "The gap of a halide in r²SCAN is typically 25 to 35% too narrow, by our tests."], "caution": "Some of these results are doubtful; see the notes after them.", "values": {"net_doping_per_cm3": [1e+18, 1e+19, 1e+20, 1e+21], "seebeck_coefficient_microvolt_per_K": {"300 K": [779, 581, 384, 191], "600 K": [844, 646, 447, 250], "900 K": [880, 681, 483, 285]}, "seebeck_coefficient_with_scattering_by_density_of_states_microvolt_per_K": {"300 K": [704, 505, 310, 135], "600 K": [799, 601, 403, 208], "900 K": [848, 650, 451, 254]}, "seebeck_coefficient_by_axis_microvolt_per_K": {"best conducting": {"300 K": [774, 576, 378, 187], "600 K": [859, 660, 462, 264], "900 K": [892, 694, 496, 297]}, "second": {"300 K": [767, 569, 372, 189], "600 K": [843, 644, 446, 249], "900 K": [880, 682, 483, 285]}, "third": {"300 K": [801, 602, 404, 200], "600 K": [828, 630, 431, 232], "900 K": [862, 663, 465, 266]}}, "conductivity_over_relaxation_time_1e18_per_ohm_m_s": {"300 K": [0.0028, 0.028, 0.28, 2.6], "600 K": [0.0017, 0.017, 0.17, 1.6], "900 K": [0.0011, 0.011, 0.11, 1.1]}, "conductivity_over_relaxation_time_by_axis_1e18_per_ohm_m_s": {"best conducting": {"300 K": [0.0031, 0.031, 0.3, 2.7], "600 K": [0.0018, 0.018, 0.18, 1.7], "900 K": [0.0013, 0.013, 0.13, 1.2]}, "second": {"300 K": [0.003, 0.03, 0.29, 2.6], "600 K": [0.0018, 0.018, 0.17, 1.6], "900 K": [0.0012, 0.012, 0.12, 1.1]}, "third": {"300 K": [0.0025, 0.025, 0.25, 2.3], "600 K": [0.0015, 0.015, 0.15, 1.4], "900 K": [0.00093, 0.0092, 0.092, 0.87]}}, "fermi_level_below_the_valence_band_top_eV": {"300 K": [-0.17, -0.11, -0.05, 0.01], "600 K": [-0.41, -0.29, -0.17, -0.05], "900 K": [-0.67, -0.49, -0.31, -0.13]}, "conductivity_mass_in_electron_masses": {"300 K": [9.9, 9.9, 10, 11], "600 K": [17, 17, 17, 18], "900 K": [25, 25, 25, 26]}, "seebeck_mass_in_electron_masses": {"300 K": [9.1, 9.2, 9.1, 8.9], "600 K": [7.5, 7.5, 7.5, 7.3], "900 K": [6.6, 6.6, 6.6, 6.5]}, "highest_power_factor_over_relaxation_time_1e10_W_per_m_K2_s": {"300 K": 9.4, "600 K": 9.8, "900 K": 8.8}, "doping_at_that_power_factor_per_cm3": {"300 K": 1e+21, "600 K": 1e+21, "900 K": 1e+21}, "seebeck_coefficient_at_that_power_factor_microvolt_per_K": {"300 K": 191, "600 K": 250, "900 K": 285}, "gap_of_these_bands_eV": 2.85}, "structure": {"cell": {"a": 4.928, "b": 6.145, "c": 7.594, "beta": 109.79}, "sites": [["Ca", "2e", 0.0644, 0.25, 0.3538], ["V", "2e", 0.5268, 0.25, 0.7898], ["F", "2e", 0.2932, 0.25, 0.9162], ["F", "2e", 0.5579, 0.25, 0.5497], ["F", "2e", 0.7847, 0.25, 0.0336], ["F", "4f", 0.214, 0.0518, 0.6427], ["F", "4f", 0.2824, 0.5004, 0.2018]], "relaxed_in": "r²SCAN", "starting_structure": "a guess, made by putting other elements into a known structure and scaling its cell"}, "ground_state": {"method": "r²SCAN", "program": "dft", "energy_above_hull_meV_per_atom": 83, "magnetic_order": "none"}, "notes_on_the_results": {"notes": ["The holes are so heavy that they may hop rather than move in bands, which the calculation assumes.", "The bands have a gap of 2.85 eV, against a gap of 2.85 eV without spin–orbit coupling.", "Within 0.3 eV of their top, the valence bands have maxima at Γ (one valley), at the zone-boundary point k = (0, 0.5, 0.5) (one valley, 0.04 eV lower), at the zone-boundary point k = (0, 0, 0.5) (one valley, 0.10 eV lower), at a point near k = (0.19, 0.12, −0.45) (one valley, 0.17 eV lower) and further off at other points. Here k is in the reciprocal axes of the conventional cell. Valleys with a barrier of under 15 meV between them count as one.", "The highest power factor is sought among the dopings of 10¹⁷ to 10²¹ per cm³ that give the coefficient the carriers' own sign, and leave the Fermi level within 0.5 eV of the gap. At 300, 600 and 900 K it is still rising at one of those limits.", "The remaining notes are on the crystal's structure and ground state.", "The crystal's relaxation moved far from the starting structure."]}, "run_times": {"this_property": ["r²SCAN+SOC single point with band energies, 2 runs (18 atoms, 54 k-points): 26 s (bands at 28 k-points) and 28 s (bands at 57 k-points) on 16 vCPUs (Intel Xeon).", "BoltzTraP2, band interpolation and Boltzmann transport (18 atoms, 18 bands, 57 irreducible k-points): 6 s on 4 vCPUs (Intel Xeon).", "BoltzTraP2, band interpolation and search for valleys (18 atoms, 18 bands, 57 irreducible k-points): 2 s on 4 vCPUs (Intel Xeon).", "Together these used 15 vCPU-minutes."]}}